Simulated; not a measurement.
{"formula": "BaAgSn", "space_group": "P6_3/mmc", "property": "plasma frequency and Fermi velocity", "method": {"name": "r²SCAN", "program": "The DFT code and BoltzTraP2 26.3.1", "known_error": "In our tests on 28 metals, its plasma frequencies missed the measured ones by 13% in the median and were mostly too high, most of all in the magnets Fe and FeSn, at 1.7 and 2.6 times the measured."}, "notes": ["BoltzTraP2 interpolated the bands from 96 irreducible k-points. The sums over the Fermi surface are at 300 K, without spin–orbit coupling. The plasma frequency is Drude's, unscreened. All electrons are taken to have one mean free path λ, which isn't calculated. Correlations that make electrons heavier are left out.", "These are the figures of the magnetic order that is given, and can change much with that order."], "caution": "The crystal's structure or ground state is in some doubt; see the notes after the results.", "values": {"plasma_frequency_eV": 3.56, "rms_fermi_velocity_1e5_m_per_s": 3.8, "resistivity_times_mean_free_path_1e-16_ohm_m2": 19.2, "lowest_plasma_frequency_eV": 1.56, "highest_plasma_frequency_eV": 4.22, "resistivity_times_mean_free_path_along_best_axis_1e-16_ohm_m2": 14.2, "resistivity_times_mean_free_path_along_worst_axis_1e-16_ohm_m2": 63.0, "spin_polarisation_of_current_percent": 1}, "structure": {"cell": {"a": 4.784, "c": 9.961}, "sites": [["Ba", "2a", 0, 0, 0], ["Ag", "2c", "1/3", "2/3", 0.25], ["Sn", "2d", "1/3", "2/3", 0.75]], "relaxed_in": "r²SCAN", "starting_structure": "a calculated one, made by putting other elements into a structure from the Materials Project or the Crystallography Open Database and relaxing it with the learned potential PET-OMat"}, "ground_state": {"method": "r²SCAN", "program": "dft", "energy_above_hull_meV_per_atom": 56, "magnetic_order": "ferromagnetic", "kind_of_order_is_decided_in_this_method": false}, "notes_on_the_results": {"notes": ["The plasma frequency is 4.22 eV in the ab plane and 1.56 along c, with a root mean square of 3.56.", "The resistivity times λ is 14.2 × 10⁻¹⁶ Ω m² in the ab plane and 63.0 along c, with a harmonic mean of 19.2.", "The mean plasma frequency is 2.54 eV for the majority spin and 2.50 eV for the minority spin, which add in squares. In these sums the two spins have 0.19 and 0.91 states per eV and atom, with root-mean-square velocities of 6.47 and 2.94 × 10⁵ m/s. With one relaxation time, the current's spin polarisation is 1%, in favour of the majority spin.", "The remaining notes are on the crystal's structure and ground state.", "The crystal lies 56 meV per atom above another structure of this formula, one from OQMD in space group Imm2.", "DFT often gives a metal weak moments that the real one lacks, so this one's may not be real."]}, "run_times": {"this_property": ["r²SCAN single point with band energies, 3 runs (6 atoms, 605 k-points, spin-polarised): from 9 s (bands at 42 k-points) to 28 s (bands at 320 k-points) on 16 vCPUs (Intel Xeon), summing to 57 s.", "BoltzTraP2, band interpolation and Boltzmann transport, 2 runs (6 atoms, 10 bands): 7 s (42 irreducible k-points) and 7 s (96 irreducible k-points) on 4 vCPUs (AMD EPYC).", "Together these used 16 vCPU-minutes."]}}